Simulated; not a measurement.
{"material": "amorphous Be₀.₇B₀.₃O₀.₈₄N₀.₂₁ on GaN", "family": "amorphous insulators on GaN and silicon carbide", "design": {"channel": "GaN", "host": "Be", "guest": "B", "share": 0.3, "nitrogen": 0.2}, "what": "one periodic stack of amorphous Be₀.₇B₀.₃O₀.₈₄N₀.₂₁ and GaN(0001), with two interfaces", "formula": "Be54Ga120B23H18N137O72", "method": "Quenched from the melt with the learned potential PET-MAD, and partly relaxed in r²SCAN with the channel's inner planes held. The barriers use this stack's line-up, HSE06 edges for the channel, and dielectric-dependent PBE0 edges for the vibrating glass. The channel is two mirrored halves, whose backs are capped with hydrogen and face each other across a gap.", "check_against_measurements": {"summary": "Barriers for holes were compared with 18 photoemission values from three groups, mostly of simple oxides on GaN. A change of insulator within one group's values was 0.63 eV off, against 1.03 eV for predicting no change, but among the metal oxides alone it was hardly better than predicting no change. Barriers for electrons failed the same check (1.6 eV off, no better than no change), and oxynitrides, the interface's own dipole and the other properties are unchecked.", "properties": {"barrier for holes": {"bar": "missed, with an error in a change of 0.63 eV, where 0.5 was allowed and predicting no change gives 1.03", "least_change_taken_as_resolved": "0.65 eV"}}, "failed": {"barrier for electrons": "an error in a change of 1.63 eV, against a bar of 0.50 and 1.60 for predicting no change"}}, "known_limit": "Against 12 measured cases on GaN and SiC, ten of this method's conduction edges were within about 0.8 eV, as often high as low. MgO's was about 3 eV too low, and that of an oxide of Al and Ti 1.5 eV too high. So a change in the barrier for electrons between insulators was no better than predicting none.", "caveats": ["By our own rule, a cell is partly crystallised if its cations' strongest Bragg peak is over half a perfect crystal's. Glassy ones have 0.15 to 0.4 of it, and some lie between.", "The hybrid's gaps of these glasses can miss those of real films by about 2 eV either way. Silica's is 9.9 eV against a measured 8.9 (Afanas'ev and Stesmans, 2000), and MgO's barriers on GaN are 2.3 eV for holes and 0.1 for electrons, against a measured 1.2 and 2.8 (Supardan and colleagues, 2019)."], "quench_ps": 14.7, "partly_crystallised": false, "strongest_bragg_peak_of_the_cations": 0.147, "barriers_ev": {"electrons": 3.461, "holes": 0.855}, "r2scan_gap_at_one_k_point_ev": 0.869, "largest_force_left_ev_angstrom": 0.078, "structure_from_learned_potential": {"lattice_angstrom": [[9.567, 5.524, 0.0], [-9.567, 5.524, 0.0], [0.0, 0.0, 45.117]], "sites_fractional": [["Ga", 0.0009, 0.5061, 0.6201], ["Ga", 0.1668, 0.8355, 0.6197], ["Ga", 0.0052, 0.0022, 0.6221], ["Ga", 0.1672, 0.3342, 0.6201], ["Ga", 0.3222, 0.6622, 0.6247], ["Ga", 0.3419, 0.1766, 0.6239], ["Ga", 0.5059, 0.5096, 0.6213], ["Ga", 0.6711, 0.8408, 0.6227], ["Ga", 0.5064, 0.0114, 0.6261], ["Ga", 0.6714, 0.3367, 0.6186], ["Ga", 0.8359, 0.6722, 0.6166], ["Ga", 0.8369, 0.1728, 0.6203], ["N", 0.1673, 0.6696, 0.6061], ["N", 0.337, 0.0063, 0.6096], ["N", 0.172, 0.169, 0.6082], ["N", 0.3364, 0.5041, 0.6088], ["N", 0.497, 0.8341, 0.6118], ["N", 0.5052, 0.3409, 0.6074], ["N", 0.6689, 0.6751, 0.6067], ["N", 0.8379, 0.0048, 0.6083], ["N", 0.6697, 0.1702, 0.6068], ["N", 0.8347, 0.5036, 0.6051], ["N", 0.0017, 0.8376, 0.6056], ["N", 0.0019, 0.3399, 0.6067], ["Ga", 0.1671, 0.6668, 0.5636], ["Ga", 0.3349, 0.0017, 0.5654], ["Ga", 0.1679, 0.1665, 0.5646], ["Ga", 0.3339, 0.5013, 0.5647], ["Ga", 0.4988, 0.8334, 0.5662], ["Ga", 0.5, 0.3339, 0.5641], ["Ga", 0.6661, 0.6677, 0.5636], ["Ga", 0.834, 0.0001, 0.5645], ["Ga", 0.6664, 0.1662, 0.5639], ["Ga", 0.8337, 0.4999, 0.5626], ["Ga", 0.001, 0.8345, 0.5631], ["Ga", 1.0, 0.3342, 0.5637], ["N", 0.0, 0.5, 0.5501], ["N", 0.1667, 0.8333, 0.5501], ["N", 0.0, 0.0, 0.5501], ["N", 0.1667, 0.3333, 0.5501], ["N", 0.3333, 0.6667, 0.5501], ["N", 0.3333, 0.1667, 0.5501], ["N", 0.5, 0.5, 0.5501], ["N", 0.6667, 0.8333, 0.5501], ["N", 0.5, 0.0, 0.5501], ["N", 0.6667, 0.3333, 0.5501], ["N", 0.8333, 0.6667, 0.5501], ["N", 0.8333, 0.1667, 0.5501], ["Ga", 0.0, 0.5, 0.5067], ["Ga", 0.1667, 0.8333, 0.5067], ["Ga", 0.0, 0.0, 0.5067], ["Ga", 0.1667, 0.3333, 0.5067], ["Ga", 0.3333, 0.6667, 0.5067], ["Ga", 0.3333, 0.1667, 0.5067], ["Ga", 0.5, 0.5, 0.5067], ["Ga", 0.6667, 0.8333, 0.5067], ["Ga", 0.5, 0.0, 0.5067], ["Ga", 0.6667, 0.3333, 0.5067], ["Ga", 0.8333, 0.6667, 0.5067], ["Ga", 0.8333, 0.1667, 0.5067], ["N", 0.1667, 0.6667, 0.4926], ["N", 0.3333, 1.0, 0.4926], ["N", 0.1667, 0.1667, 0.4926], ["N", 0.3333, 0.5, 0.4926], ["N", 0.5, 0.8333, 0.4926], ["N", 0.5, 0.3333, 0.4926], ["N", 0.6667, 0.6667, 0.4926], ["N", 0.8333, 1.0, 0.4926], ["N", 0.6667, 0.1667, 0.4926], ["N", 0.8333, 0.5, 0.4926], ["N", 0.0, 0.8333, 0.4926], ["N", 1.0, 0.3333, 0.4926], ["Ga", 0.1667, 0.6667, 0.4492], ["Ga", 0.3333, 1.0, 0.4492], ["Ga", 0.1667, 0.1667, 0.4492], ["Ga", 0.3333, 0.5, 0.4492], ["Ga", 0.5, 0.8333, 0.4492], ["Ga", 0.5, 0.3333, 0.4492], ["Ga", 0.6667, 0.6667, 0.4492], ["Ga", 0.8333, 1.0, 0.4492], ["Ga", 0.6667, 0.1667, 0.4492], ["Ga", 0.8333, 0.5, 0.4492], ["Ga", 0.0, 0.8333, 0.4492], ["Ga", 1.0, 0.3333, 0.4492], ["N", 0.0, 0.5, 0.435], ["N", 0.1667, 0.8333, 0.435], ["N", 0.0, 0.0, 0.435], ["N", 0.1667, 0.3333, 0.435], ["N", 0.3333, 0.6667, 0.435], ["N", 0.3333, 0.1667, 0.435], ["N", 0.5, 0.5, 0.435], ["N", 0.6667, 0.8333, 0.435], ["N", 0.5, 0.0, 0.435], ["N", 0.6667, 0.3333, 0.435], ["N", 0.8333, 0.6667, 0.435], ["N", 0.8333, 0.1667, 0.435], ["Ga", 0.0, 0.5, 0.3916], ["Ga", 0.1667, 0.8333, 0.3916], ["Ga", 0.0, 0.0, 0.3916], ["Ga", 0.1667, 0.3333, 0.3916], ["Ga", 0.3333, 0.6667, 0.3916], ["Ga", 0.3333, 0.1667, 0.3916], ["Ga", 0.5, 0.5, 0.3916], ["Ga", 0.6667, 0.8333, 0.3916], ["Ga", 0.5, 0.0, 0.3916], ["Ga", 0.6667, 0.3333, 0.3916], ["Ga", 0.8333, 0.6667, 0.3916], ["Ga", 0.8333, 0.1667, 0.3916], ["N", 0.1667, 0.6667, 0.3774], ["N", 0.3333, 1.0, 0.3774], ["N", 0.1667, 0.1667, 0.3774], ["N", 0.3333, 0.5, 0.3774], ["N", 0.5, 0.8333, 0.3774], ["N", 0.5, 0.3333, 0.3774], ["N", 0.6667, 0.6667, 0.3774], ["N", 0.8333, 1.0, 0.3774], ["N", 0.6667, 0.1667, 0.3774], ["N", 0.8333, 0.5, 0.3774], ["N", 0.0, 0.8333, 0.3774], ["N", 1.0, 0.3333, 0.3774], ["H", 0.3333, 1.0, 0.3548], ["H", 0.1667, 0.1667, 0.3548], ["H", 0.3333, 0.5, 0.3548], ["H", 0.5, 0.8333, 0.3548], ["H", 0.6667, 0.6667, 0.3548], ["H", 0.6667, 0.1667, 0.3548], ["H", 0.8333, 0.5, 0.3548], ["H", 0.0, 0.8333, 0.3548], ["H", 1.0, 0.3333, 0.3548], ["Ga", 0.987, 0.4929, 0.002], ["Ga", 0.1679, 0.8224, 0.9995], ["Ga", 0.0031, 0.9981, 0.0014], ["Ga", 0.158, 0.3301, 0.0006], ["Ga", 0.3374, 0.6605, 0.9989], ["Ga", 0.3304, 0.1633, 0.0008], ["Ga", 0.4953, 0.4923, 0.0033], ["Ga", 0.6823, 0.8357, 0.9977], ["Ga", 0.5076, 0.0004, 0.999], ["Ga", 0.6597, 0.3255, 0.0028], ["Ga", 0.8256, 0.6591, 0.9968], ["Ga", 0.832, 0.1621, 0.0018], ["N", 0.1656, 0.6557, 0.0137], ["N", 0.3335, 0.9946, 0.0125], ["N", 0.1651, 0.166, 0.0142], ["N", 0.3277, 0.4924, 0.0146], ["N", 0.5069, 0.8309, 0.0118], ["N", 0.4937, 0.3255, 0.0162], ["N", 0.6647, 0.6633, 0.0137], ["N", 0.8385, 0.9994, 0.0152], ["N", 0.6686, 0.1642, 0.016], ["N", 0.8255, 0.4985, 0.016], ["N", 0.9981, 0.8251, 0.0121], ["N", 0.9938, 0.3312, 0.0153], ["Ga", 0.1669, 0.665, 0.0574], ["Ga", 0.3338, 0.9992, 0.057], ["Ga", 0.1667, 0.167, 0.0578], ["Ga", 0.3322, 0.4993, 0.0579], ["Ga", 0.5016, 0.8332, 0.0564], ["Ga", 0.4994, 0.3322, 0.0587], ["Ga", 0.6676, 0.6672, 0.0572], ["Ga", 0.8335, 0.9995, 0.0581], ["Ga", 0.6671, 0.1665, 0.0585], ["Ga", 0.8322, 0.5005, 0.0583], ["Ga", 0.9991, 0.8309, 0.0568], ["Ga", 0.9991, 0.3332, 0.0583], ["N", 0.0, 0.5, 0.0718], ["N", 0.1667, 0.8333, 0.0718], ["N", 0.0, 0.0, 0.0718], ["N", 0.1667, 0.3333, 0.0718], ["N", 0.3333, 0.6667, 0.0718], ["N", 0.3333, 0.1667, 0.0718], ["N", 0.5, 0.5, 0.0718], ["N", 0.6667, 0.8333, 0.0718], ["N", 0.5, 0.0, 0.0718], ["N", 0.6667, 0.3333, 0.0718], ["N", 0.8333, 0.6667, 0.0718], ["N", 0.8333, 0.1667, 0.0718], ["Ga", 0.0, 0.5, 0.1151], ["Ga", 0.1667, 0.8333, 0.1151], ["Ga", 0.0, 0.0, 0.1151], ["Ga", 0.1667, 0.3333, 0.1151], ["Ga", 0.3333, 0.6667, 0.1151], ["Ga", 0.3333, 0.1667, 0.1151], ["Ga", 0.5, 0.5, 0.1151], ["Ga", 0.6667, 0.8333, 0.1151], ["Ga", 0.5, 0.0, 0.1151], ["Ga", 0.6667, 0.3333, 0.1151], ["Ga", 0.8333, 0.6667, 0.1151], ["Ga", 0.8333, 0.1667, 0.1151], ["N", 0.1667, 0.6667, 0.1293], ["N", 0.3333, 1.0, 0.1293], ["N", 0.1667, 0.1667, 0.1293], ["N", 0.3333, 0.5, 0.1293], ["N", 0.5, 0.8333, 0.1293], ["N", 0.5, 0.3333, 0.1293], ["N", 0.6667, 0.6667, 0.1293], ["N", 0.8333, 1.0, 0.1293], ["N", 0.6667, 0.1667, 0.1293], ["N", 0.8333, 0.5, 0.1293], ["N", 0.0, 0.8333, 0.1293], ["N", 1.0, 0.3333, 0.1293], ["Ga", 0.1667, 0.6667, 0.1727], ["Ga", 0.3333, 1.0, 0.1727], ["Ga", 0.1667, 0.1667, 0.1727], ["Ga", 0.3333, 0.5, 0.1727], ["Ga", 0.5, 0.8333, 0.1727], ["Ga", 0.5, 0.3333, 0.1727], ["Ga", 0.6667, 0.6667, 0.1727], ["Ga", 0.8333, 1.0, 0.1727], ["Ga", 0.6667, 0.1667, 0.1727], ["Ga", 0.8333, 0.5, 0.1727], ["Ga", 0.0, 0.8333, 0.1727], ["Ga", 1.0, 0.3333, 0.1727], ["N", 0.0, 0.5, 0.1869], ["N", 0.1667, 0.8333, 0.1869], ["N", 0.0, 0.0, 0.1869], ["N", 0.1667, 0.3333, 0.1869], ["N", 0.3333, 0.6667, 0.1869], ["N", 0.3333, 0.1667, 0.1869], ["N", 0.5, 0.5, 0.1869], ["N", 0.6667, 0.8333, 0.1869], ["N", 0.5, 0.0, 0.1869], ["N", 0.6667, 0.3333, 0.1869], ["N", 0.8333, 0.6667, 0.1869], ["N", 0.8333, 0.1667, 0.1869], ["Ga", 0.0, 0.5, 0.2303], ["Ga", 0.1667, 0.8333, 0.2303], ["Ga", 0.0, 0.0, 0.2303], ["Ga", 0.1667, 0.3333, 0.2303], ["Ga", 0.3333, 0.6667, 0.2303], ["Ga", 0.3333, 0.1667, 0.2303], ["Ga", 0.5, 0.5, 0.2303], ["Ga", 0.6667, 0.8333, 0.2303], ["Ga", 0.5, 0.0, 0.2303], ["Ga", 0.6667, 0.3333, 0.2303], ["Ga", 0.8333, 0.6667, 0.2303], ["Ga", 0.8333, 0.1667, 0.2303], ["N", 0.1667, 0.6667, 0.2444], ["N", 0.3333, 1.0, 0.2444], ["N", 0.1667, 0.1667, 0.2444], ["N", 0.3333, 0.5, 0.2444], ["N", 0.5, 0.8333, 0.2444], ["N", 0.5, 0.3333, 0.2444], ["N", 0.6667, 0.6667, 0.2444], ["N", 0.8333, 1.0, 0.2444], ["N", 0.6667, 0.1667, 0.2444], ["N", 0.8333, 0.5, 0.2444], ["N", 0.0, 0.8333, 0.2444], ["N", 1.0, 0.3333, 0.2444], ["H", 0.3333, 1.0, 0.2671], ["H", 0.1667, 0.1667, 0.2671], ["H", 0.3333, 0.5, 0.2671], ["H", 0.5, 0.8333, 0.2671], ["H", 0.6667, 0.6667, 0.2671], ["H", 0.6667, 0.1667, 0.2671], ["H", 0.8333, 0.5, 0.2671], ["H", 0.0, 0.8333, 0.2671], ["H", 1.0, 0.3333, 0.2671], ["O", 0.5504, 0.5217, 0.6624], ["Be", 0.8302, 0.0831, 0.8011], ["O", 0.3648, 0.4638, 0.7963], ["N", 0.5428, 0.0698, 0.6656], ["B", 0.7723, 0.8565, 0.6901], ["Be", 0.8511, 0.2613, 0.8973], ["B", 0.2567, 0.2124, 0.7316], ["N", 0.7641, 0.8554, 0.9579], ["O", 0.8395, 0.1855, 0.6614], ["Be", 0.623, 0.5696, 0.9451], ["O", 0.1328, 0.3204, 0.6597], ["O", 0.4937, 0.3725, 0.9148], ["Be", 0.4874, 0.8556, 0.8998], ["Be", 0.9737, 0.3294, 0.7294], ["Be", 0.3597, 0.3834, 0.8266], ["Be", 0.5214, 0.9199, 0.7296], ["O", 0.8505, 0.1508, 0.9601], ["O", 0.5203, 0.0688, 0.7388], ["Be", 0.0366, 0.6241, 0.7357], ["Be", 0.8761, 0.7372, 0.7251], ["N", 0.7785, 0.5987, 0.9537], ["Be", 0.7164, 0.8281, 0.8264], ["B", 0.7808, 0.4589, 0.8845], ["B", 0.3884, 0.6596, 0.7533], ["Be", 0.8257, 0.6669, 0.8577], ["B", 0.1985, 0.8442, 0.7716], ["Be", 0.8612, 0.6699, 0.9206], ["B", 0.6927, 0.0346, 0.8643], ["O", 0.663, 0.9145, 0.8472], ["O", 0.9496, 0.1757, 0.7401], ["O", 0.0591, 0.1706, 0.8713], ["Be", 0.3494, 0.3479, 0.9034], ["Be", 0.0743, 0.0968, 0.8115], ["Be", 0.9832, 0.8791, 0.845], ["O", 0.0039, 0.0477, 0.7758], ["O", 0.4379, 0.8681, 0.8296], ["Be", 0.6877, 0.0525, 0.9386], ["Be", 0.1056, 0.6055, 0.7936], ["O", 0.5149, 0.6902, 0.7665], ["O", 0.2333, 0.9346, 0.7479], ["B", 0.5168, 0.8017, 0.8454], ["O", 0.1754, 0.7803, 0.9598], ["O", 0.127, 0.7917, 0.659], ["O", 0.4867, 0.4606, 0.8485], ["O", 0.3562, 0.8307, 0.9195], ["Be", 0.9871, 0.2672, 0.6749], ["O", 0.945, 0.1057, 0.8257], ["N", 0.6435, 0.352, 0.8754], ["Be", 0.4596, 0.589, 0.8559], ["O", 0.0201, 0.9649, 0.6611], ["B", 0.8993, 0.8973, 0.9453], ["O", 0.1971, 0.969, 0.9171], ["B", 0.5325, 0.3472, 0.7412], ["O", 0.2979, 0.4393, 0.9173], ["B", 0.9415, 0.1441, 0.8548], ["O", 0.7897, 0.5023, 0.7786], ["O", 0.2922, 0.5289, 0.8471], ["Be", 0.6484, 0.8406, 0.7656], ["O", 0.7015, 0.814, 0.6629], ["O", 0.2256, 0.5994, 0.6615], ["O", 0.9767, 0.4855, 0.8072], ["N", 0.4259, 0.8581, 0.6981], ["O", 0.9109, 0.8396, 0.9191], ["Be", 0.4331, 0.9666, 0.8549], ["O", 0.3246, 0.1769, 0.9591], ["O", 0.1402, 0.5607, 0.9261], ["Be", 0.1672, 0.7976, 0.8657], ["O", 0.653, 0.3185, 0.7353], ["N", 0.7043, 0.1804, 0.9168], ["Be", 0.6884, 0.6569, 0.6728], ["B", 0.3094, 0.7669, 0.7156], ["O", 0.9528, 0.519, 0.6611], ["B", 0.6386, 0.187, 0.73], ["Be", 0.8466, 0.5119, 0.8094], ["Be", 0.9066, 0.3566, 0.7846], ["O", 0.752, 0.9046, 0.7934], ["Be", 0.0549, 0.6258, 0.9435], ["O", 0.3233, 0.0067, 0.6963], ["Be", 0.6214, 0.1943, 0.9447], ["N", 0.4437, 0.7282, 0.8736], ["N", 0.1943, 0.2511, 0.7545], ["O", 0.922, 0.4918, 0.9613], ["O", 0.9878, 0.2897, 0.9181], ["N", 0.5624, 0.0169, 0.8763], ["Be", 0.7354, 0.5895, 0.7634], ["O", 0.6646, 0.9355, 0.74], ["O", 0.8929, 0.4402, 0.8897], ["Be", 0.7001, 0.1431, 0.6781], ["Be", 0.1723, 0.8686, 0.7145], ["O", 0.1033, 0.3229, 0.9607], ["B", 0.046, 0.1587, 0.756], ["O", 0.1009, 0.7038, 0.7683], ["Be", 0.0281, 0.0069, 0.6957], ["O", 0.5672, 0.0485, 0.9609], ["O", 0.3981, 0.2409, 0.6633], ["O", 0.0419, 0.3787, 0.6997], ["O", 0.2257, 0.2378, 0.8318], ["N", 0.2676, 0.8888, 0.8002], ["Be", 0.478, 0.322, 0.9495], ["Be", 0.2578, 0.8747, 0.9321], ["Be", 0.3132, 0.0751, 0.8909], ["O", 0.2793, 0.2089, 0.8829], ["Be", 0.0202, 0.8293, 0.672], ["Be", 0.2698, 0.4041, 0.7666], ["O", 0.8615, 0.9884, 0.7009], ["N", 0.3989, 0.2318, 0.7298], ["Be", 0.1643, 0.4557, 0.6774], ["Be", 0.2257, 0.9628, 0.8256], ["Be", 0.8196, 0.458, 0.7472], ["Be", 0.288, 0.6871, 0.9354], ["Be", 0.148, 0.4182, 0.9263], ["O", 0.3596, 0.6397, 0.9587], ["O", 0.7517, 0.7361, 0.7038], ["Be", 0.3759, 0.0671, 0.7346], ["O", 0.826, 0.7584, 0.7593], ["O", 0.527, 0.7011, 0.8263], ["O", 0.8832, 0.5952, 0.7268], ["Be", 0.1339, 0.6677, 0.6752], ["B", 0.7814, 0.4693, 0.9571], ["O", 0.2933, 0.9678, 0.8586], ["O", 0.5769, 0.6627, 0.9286], ["Be", 0.1879, 0.0584, 0.9443], ["O", 0.0951, 0.9769, 0.8233], ["O", 0.7716, 0.5412, 0.8352], ["Be", 0.0446, 0.8401, 0.9042], ["O", 0.8239, 0.7974, 0.8425], ["O", 0.2856, 0.5287, 0.7492], ["Be", 0.7994, 0.0588, 0.7256], ["N", 0.1786, 0.6629, 0.8692], ["N", 0.8284, 0.1469, 0.8684], ["B", 0.5831, 0.1211, 0.8982], ["O", 0.8324, 0.6492, 0.6603], ["O", 0.6244, 0.8971, 0.9224], ["Be", 0.4967, 0.5397, 0.7726], ["O", 0.4816, 0.4669, 0.9622], ["O", 0.6981, 0.3964, 0.6615], ["O", 0.0298, 0.996, 0.9587], ["Be", 0.5413, 0.3785, 0.6663], ["O", 0.3775, 0.7731, 0.7447], ["B", 0.6533, 0.8031, 0.935], ["O", 0.1798, 0.1347, 0.7066], ["B", 0.9728, 0.248, 0.9467], ["B", 0.4306, 0.9763, 0.6848], ["O", 0.274, 0.6682, 0.802], ["O", 0.0232, 0.858, 0.7073], ["O", 0.0327, 0.8118, 0.8687], ["B", 0.83, 0.5198, 0.663], ["N", 0.6492, 0.3384, 0.9604], ["N", 0.4699, 0.1485, 0.905], ["Be", 0.3538, 0.589, 0.8145], ["Be", 0.4109, 0.5474, 0.9409], ["B", 0.5385, 0.2931, 0.8975], ["O", 0.9439, 0.4202, 0.7506], ["O", 0.7903, 0.5931, 0.8899], ["Be", 0.0534, 0.5785, 0.8952], ["B", 0.1875, 0.2051, 0.8613], ["N", 0.568, 0.476, 0.7538], ["N", 0.1638, 0.7073, 0.7113], ["O", 0.8227, 0.2026, 0.7896], ["Be", 0.3284, 0.1555, 0.6924], ["O", 0.7383, 0.1734, 0.7136], ["Be", 0.8735, 0.8928, 0.7759], ["B", 0.2914, 0.6398, 0.865], ["O", 0.0159, 0.6876, 0.9161], ["Be", 0.6227, 0.4445, 0.8502], ["B", 0.3255, 0.807, 0.81]]}, "structure_after_r2scan": {"lattice_angstrom": [[9.567, 5.524, 0.0], [-9.567, 5.524, 0.0], [0.0, 0.0, 45.117]], "sites_fractional": [["Ga", 0.9994, 0.5049, 0.6206], ["Ga", 0.166, 0.8339, 0.62], ["Ga", 0.0045, 0.0011, 0.6224], ["Ga", 0.1656, 0.3329, 0.6205], ["Ga", 0.3209, 0.6606, 0.6249], ["Ga", 0.3404, 0.1752, 0.6243], ["Ga", 0.5048, 0.5078, 0.6218], ["Ga", 0.6702, 0.8391, 0.6231], ["Ga", 0.5058, 0.0104, 0.6262], ["Ga", 0.67, 0.3355, 0.6194], ["Ga", 0.835, 0.6705, 0.6174], ["Ga", 0.8359, 0.172, 0.6206], ["N", 0.166, 0.668, 0.6062], ["N", 0.3359, 0.0052, 0.6096], ["N", 0.1711, 0.1681, 0.6082], ["N", 0.3355, 0.5027, 0.6089], ["N", 0.4964, 0.8328, 0.6117], ["N", 0.5042, 0.3394, 0.6075], ["N", 0.6683, 0.6734, 0.6069], ["N", 0.837, 0.0039, 0.6085], ["N", 0.669, 0.1698, 0.6069], ["N", 0.833, 0.5023, 0.6053], ["N", 0.0005, 0.8358, 0.6058], ["N", 0.0008, 0.3392, 0.6067], ["Ga", 0.1669, 0.6667, 0.5639], ["Ga", 0.3346, 0.0016, 0.5656], ["Ga", 0.1677, 0.1664, 0.5648], ["Ga", 0.3338, 0.5012, 0.565], ["Ga", 0.4987, 0.8332, 0.5664], ["Ga", 0.5, 0.3338, 0.5644], ["Ga", 0.6662, 0.6676, 0.5639], ["Ga", 0.834, 0.0001, 0.5648], ["Ga", 0.6664, 0.1663, 0.5642], ["Ga", 0.8335, 0.4998, 0.563], ["Ga", 0.0007, 0.8343, 0.5634], ["Ga", 0.9998, 0.3343, 0.564], ["N", 0.0, 0.5, 0.5501], ["N", 0.1667, 0.8333, 0.5501], ["N", 0.0, 0.0, 0.5501], ["N", 0.1667, 0.3333, 0.5501], ["N", 0.3333, 0.6667, 0.5501], ["N", 0.3333, 0.1667, 0.5501], ["N", 0.5, 0.5, 0.5501], ["N", 0.6667, 0.8333, 0.5501], ["N", 0.5, 0.0, 0.5501], ["N", 0.6667, 0.3333, 0.5501], ["N", 0.8333, 0.6667, 0.5501], ["N", 0.8333, 0.1667, 0.5501], ["Ga", 0.0, 0.5, 0.5067], ["Ga", 0.1667, 0.8333, 0.5067], ["Ga", 0.0, 0.0, 0.5067], ["Ga", 0.1667, 0.3333, 0.5067], ["Ga", 0.3333, 0.6667, 0.5067], ["Ga", 0.3333, 0.1667, 0.5067], ["Ga", 0.5, 0.5, 0.5067], ["Ga", 0.6667, 0.8333, 0.5067], ["Ga", 0.5, 0.0, 0.5067], ["Ga", 0.6667, 0.3333, 0.5067], ["Ga", 0.8333, 0.6667, 0.5067], ["Ga", 0.8333, 0.1667, 0.5067], ["N", 0.1667, 0.6667, 0.4926], ["N", 0.3333, 1.0, 0.4926], ["N", 0.1667, 0.1667, 0.4926], ["N", 0.3333, 0.5, 0.4926], ["N", 0.5, 0.8333, 0.4926], ["N", 0.5, 0.3333, 0.4926], ["N", 0.6667, 0.6667, 0.4926], ["N", 0.8333, 1.0, 0.4926], ["N", 0.6667, 0.1667, 0.4926], ["N", 0.8333, 0.5, 0.4926], ["N", 0.0, 0.8333, 0.4926], ["N", 1.0, 0.3333, 0.4926], ["Ga", 0.1667, 0.6667, 0.4492], ["Ga", 0.3333, 1.0, 0.4492], ["Ga", 0.1667, 0.1667, 0.4492], ["Ga", 0.3333, 0.5, 0.4492], ["Ga", 0.5, 0.8333, 0.4492], ["Ga", 0.5, 0.3333, 0.4492], ["Ga", 0.6667, 0.6667, 0.4492], ["Ga", 0.8333, 1.0, 0.4492], ["Ga", 0.6667, 0.1667, 0.4492], ["Ga", 0.8333, 0.5, 0.4492], ["Ga", 0.0, 0.8333, 0.4492], ["Ga", 1.0, 0.3333, 0.4492], ["N", 0.0, 0.5, 0.435], ["N", 0.1667, 0.8333, 0.435], ["N", 0.0, 0.0, 0.435], ["N", 0.1667, 0.3333, 0.435], ["N", 0.3333, 0.6667, 0.435], ["N", 0.3333, 0.1667, 0.435], ["N", 0.5, 0.5, 0.435], ["N", 0.6667, 0.8333, 0.435], ["N", 0.5, 0.0, 0.435], ["N", 0.6667, 0.3333, 0.435], ["N", 0.8333, 0.6667, 0.435], ["N", 0.8333, 0.1667, 0.435], ["Ga", 0.0, 0.5, 0.3916], ["Ga", 0.1667, 0.8333, 0.3916], ["Ga", 0.0, 0.0, 0.3916], ["Ga", 0.1667, 0.3333, 0.3916], ["Ga", 0.3333, 0.6667, 0.3916], ["Ga", 0.3333, 0.1667, 0.3916], ["Ga", 0.5, 0.5, 0.3916], ["Ga", 0.6667, 0.8333, 0.3916], ["Ga", 0.5, 0.0, 0.3916], ["Ga", 0.6667, 0.3333, 0.3916], ["Ga", 0.8333, 0.6667, 0.3916], ["Ga", 0.8333, 0.1667, 0.3916], ["N", 0.1667, 0.6667, 0.3774], ["N", 0.3333, 1.0, 0.3774], ["N", 0.1667, 0.1667, 0.3774], ["N", 0.3333, 0.5, 0.3774], ["N", 0.5, 0.8333, 0.3774], ["N", 0.5, 0.3333, 0.3774], ["N", 0.6667, 0.6667, 0.3774], ["N", 0.8333, 1.0, 0.3774], ["N", 0.6667, 0.1667, 0.3774], ["N", 0.8333, 0.5, 0.3774], ["N", 0.0, 0.8333, 0.3774], ["N", 1.0, 0.3333, 0.3774], ["H", 0.3333, 1.0, 0.3548], ["H", 0.1667, 0.1667, 0.3548], ["H", 0.3333, 0.5, 0.3548], ["H", 0.5, 0.8333, 0.3548], ["H", 0.6667, 0.6667, 0.3548], ["H", 0.6667, 0.1667, 0.3548], ["H", 0.8333, 0.5, 0.3548], ["H", 0.0, 0.8333, 0.3548], ["H", 1.0, 0.3333, 0.3548], ["Ga", 0.9876, 0.4943, 0.0015], ["Ga", 0.1681, 0.8236, 0.9993], ["Ga", 0.0036, 0.9995, 0.001], ["Ga", 0.1587, 0.3316, 0.0004], ["Ga", 0.3382, 0.6622, 0.9986], ["Ga", 0.3309, 0.1648, 0.0007], ["Ga", 0.4957, 0.4938, 0.0029], ["Ga", 0.683, 0.8376, 0.9974], ["Ga", 0.5084, 0.0021, 0.9986], ["Ga", 0.6608, 0.3268, 0.0022], ["Ga", 0.8254, 0.6599, 0.9961], ["Ga", 0.8328, 0.1635, 0.0013], ["N", 0.1662, 0.6569, 0.0136], ["N", 0.3341, 0.9959, 0.0125], ["N", 0.1655, 0.1673, 0.0143], ["N", 0.3283, 0.4938, 0.0146], ["N", 0.5075, 0.8324, 0.0118], ["N", 0.4948, 0.3271, 0.0161], ["N", 0.6652, 0.6646, 0.0135], ["N", 0.8393, 0.0009, 0.0152], ["N", 0.6697, 0.1659, 0.0159], ["N", 0.8263, 0.4998, 0.0157], ["N", 0.9983, 0.8264, 0.012], ["N", 0.9945, 0.3326, 0.0152], ["Ga", 0.1669, 0.665, 0.0571], ["Ga", 0.3339, 0.9994, 0.0567], ["Ga", 0.1666, 0.1671, 0.0576], ["Ga", 0.3321, 0.4994, 0.0576], ["Ga", 0.5018, 0.8335, 0.0561], ["Ga", 0.4994, 0.3324, 0.0585], ["Ga", 0.6677, 0.6673, 0.0569], ["Ga", 0.8336, 0.9998, 0.0579], ["Ga", 0.6672, 0.1667, 0.0582], ["Ga", 0.8322, 0.5007, 0.058], ["Ga", 0.999, 0.8309, 0.0565], ["Ga", 0.999, 0.3334, 0.058], ["N", 0.0, 0.5, 0.0718], ["N", 0.1667, 0.8333, 0.0718], ["N", 0.0, 0.0, 0.0718], ["N", 0.1667, 0.3333, 0.0718], ["N", 0.3333, 0.6667, 0.0718], ["N", 0.3333, 0.1667, 0.0718], ["N", 0.5, 0.5, 0.0718], ["N", 0.6667, 0.8333, 0.0718], ["N", 0.5, 0.0, 0.0718], ["N", 0.6667, 0.3333, 0.0718], ["N", 0.8333, 0.6667, 0.0718], ["N", 0.8333, 0.1667, 0.0718], ["Ga", 0.0, 0.5, 0.1151], ["Ga", 0.1667, 0.8333, 0.1151], ["Ga", 0.0, 0.0, 0.1151], ["Ga", 0.1667, 0.3333, 0.1151], ["Ga", 0.3333, 0.6667, 0.1151], ["Ga", 0.3333, 0.1667, 0.1151], ["Ga", 0.5, 0.5, 0.1151], ["Ga", 0.6667, 0.8333, 0.1151], ["Ga", 0.5, 0.0, 0.1151], ["Ga", 0.6667, 0.3333, 0.1151], ["Ga", 0.8333, 0.6667, 0.1151], ["Ga", 0.8333, 0.1667, 0.1151], ["N", 0.1667, 0.6667, 0.1293], ["N", 0.3333, 1.0, 0.1293], ["N", 0.1667, 0.1667, 0.1293], ["N", 0.3333, 0.5, 0.1293], ["N", 0.5, 0.8333, 0.1293], ["N", 0.5, 0.3333, 0.1293], ["N", 0.6667, 0.6667, 0.1293], ["N", 0.8333, 1.0, 0.1293], ["N", 0.6667, 0.1667, 0.1293], ["N", 0.8333, 0.5, 0.1293], ["N", 0.0, 0.8333, 0.1293], ["N", 1.0, 0.3333, 0.1293], ["Ga", 0.1667, 0.6667, 0.1727], ["Ga", 0.3333, 1.0, 0.1727], ["Ga", 0.1667, 0.1667, 0.1727], ["Ga", 0.3333, 0.5, 0.1727], ["Ga", 0.5, 0.8333, 0.1727], ["Ga", 0.5, 0.3333, 0.1727], ["Ga", 0.6667, 0.6667, 0.1727], ["Ga", 0.8333, 1.0, 0.1727], ["Ga", 0.6667, 0.1667, 0.1727], ["Ga", 0.8333, 0.5, 0.1727], ["Ga", 0.0, 0.8333, 0.1727], ["Ga", 1.0, 0.3333, 0.1727], ["N", 0.0, 0.5, 0.1869], ["N", 0.1667, 0.8333, 0.1869], ["N", 0.0, 0.0, 0.1869], ["N", 0.1667, 0.3333, 0.1869], ["N", 0.3333, 0.6667, 0.1869], ["N", 0.3333, 0.1667, 0.1869], ["N", 0.5, 0.5, 0.1869], ["N", 0.6667, 0.8333, 0.1869], ["N", 0.5, 0.0, 0.1869], ["N", 0.6667, 0.3333, 0.1869], ["N", 0.8333, 0.6667, 0.1869], ["N", 0.8333, 0.1667, 0.1869], ["Ga", 0.0, 0.5, 0.2303], ["Ga", 0.1667, 0.8333, 0.2303], ["Ga", 0.0, 0.0, 0.2303], ["Ga", 0.1667, 0.3333, 0.2303], ["Ga", 0.3333, 0.6667, 0.2303], ["Ga", 0.3333, 0.1667, 0.2303], ["Ga", 0.5, 0.5, 0.2303], ["Ga", 0.6667, 0.8333, 0.2303], ["Ga", 0.5, 0.0, 0.2303], ["Ga", 0.6667, 0.3333, 0.2303], ["Ga", 0.8333, 0.6667, 0.2303], ["Ga", 0.8333, 0.1667, 0.2303], ["N", 0.1667, 0.6667, 0.2444], ["N", 0.3333, 1.0, 0.2444], ["N", 0.1667, 0.1667, 0.2444], ["N", 0.3333, 0.5, 0.2444], ["N", 0.5, 0.8333, 0.2444], ["N", 0.5, 0.3333, 0.2444], ["N", 0.6667, 0.6667, 0.2444], ["N", 0.8333, 1.0, 0.2444], ["N", 0.6667, 0.1667, 0.2444], ["N", 0.8333, 0.5, 0.2444], ["N", 0.0, 0.8333, 0.2444], ["N", 1.0, 0.3333, 0.2444], ["H", 0.3333, 1.0, 0.2671], ["H", 0.1667, 0.1667, 0.2671], ["H", 0.3333, 0.5, 0.2671], ["H", 0.5, 0.8333, 0.2671], ["H", 0.6667, 0.6667, 0.2671], ["H", 0.6667, 0.1667, 0.2671], ["H", 0.8333, 0.5, 0.2671], ["H", 0.0, 0.8333, 0.2671], ["H", 1.0, 0.3333, 0.2671], ["O", 0.5476, 0.5192, 0.6627], ["Be", 0.8311, 0.0863, 0.8015], ["O", 0.3618, 0.4651, 0.7965], ["N", 0.5399, 0.0688, 0.6656], ["B", 0.7693, 0.8539, 0.6906], ["Be", 0.8533, 0.2623, 0.8969], ["B", 0.2536, 0.213, 0.7321], ["N", 0.7661, 0.8573, 0.9578], ["O", 0.8373, 0.1873, 0.6614], ["Be", 0.6234, 0.5672, 0.9437], ["O", 0.1295, 0.3195, 0.6598], ["O", 0.4978, 0.377, 0.9149], ["Be", 0.4899, 0.8585, 0.8996], ["Be", 0.9746, 0.3304, 0.73], ["Be", 0.3577, 0.3854, 0.8268], ["Be", 0.5197, 0.921, 0.7301], ["O", 0.8539, 0.1539, 0.96], ["O", 0.5175, 0.0694, 0.739], ["Be", 0.0348, 0.6208, 0.7364], ["Be", 0.8738, 0.7335, 0.7255], ["N", 0.7802, 0.5996, 0.9531], ["Be", 0.7184, 0.832, 0.8266], ["B", 0.7828, 0.462, 0.8842], ["B", 0.3893, 0.6622, 0.7534], ["Be", 0.8157, 0.6652, 0.8566], ["B", 0.1981, 0.8454, 0.7721], ["Be", 0.8639, 0.673, 0.92], ["B", 0.6951, 0.0372, 0.864], ["O", 0.6642, 0.916, 0.8472], ["O", 0.9468, 0.1754, 0.7401], ["O", 0.0595, 0.1677, 0.8714], ["Be", 0.3534, 0.3523, 0.903], ["Be", 0.075, 0.097, 0.8113], ["Be", 0.9858, 0.881, 0.8452], ["O", 0.0024, 0.0457, 0.7752], ["O", 0.4405, 0.8714, 0.8296], ["Be", 0.6914, 0.0556, 0.9383], ["Be", 0.1059, 0.6091, 0.7947], ["O", 0.5153, 0.6928, 0.7666], ["O", 0.2316, 0.9355, 0.7483], ["B", 0.5174, 0.8037, 0.8454], ["O", 0.177, 0.7825, 0.9598], ["O", 0.1257, 0.7895, 0.6591], ["O", 0.4845, 0.4619, 0.8488], ["O", 0.3594, 0.8338, 0.9198], ["Be", 0.9844, 0.2691, 0.6752], ["O", 0.9469, 0.1076, 0.8254], ["N", 0.6448, 0.355, 0.8754], ["Be", 0.4582, 0.5915, 0.8557], ["O", 0.0216, 0.9654, 0.6612], ["B", 0.9015, 0.9, 0.9452], ["O", 0.2007, 0.9725, 0.9174], ["B", 0.5297, 0.3476, 0.7417], ["O", 0.3006, 0.4424, 0.9172], ["B", 0.9431, 0.1448, 0.8547], ["O", 0.7876, 0.5003, 0.7783], ["O", 0.2904, 0.5304, 0.8472], ["Be", 0.6462, 0.8436, 0.7665], ["O", 0.6997, 0.8114, 0.663], ["O", 0.2241, 0.5981, 0.6616], ["O", 0.9749, 0.4881, 0.8076], ["N", 0.424, 0.8581, 0.6982], ["O", 0.9132, 0.8427, 0.9191], ["Be", 0.4372, 0.9716, 0.8543], ["O", 0.326, 0.1791, 0.9593], ["O", 0.1434, 0.5641, 0.926], ["Be", 0.1729, 0.8053, 0.8657], ["O", 0.6511, 0.3193, 0.7354], ["N", 0.7076, 0.1828, 0.9167], ["Be", 0.6855, 0.6548, 0.6732], ["B", 0.3092, 0.7676, 0.7162], ["O", 0.9482, 0.5149, 0.6609], ["B", 0.6359, 0.1878, 0.7302], ["Be", 0.8432, 0.5118, 0.8093], ["Be", 0.9063, 0.3595, 0.7851], ["O", 0.7522, 0.9065, 0.7935], ["Be", 0.0569, 0.6281, 0.943], ["O", 0.3216, 0.0066, 0.6967], ["Be", 0.6188, 0.1949, 0.9437], ["N", 0.4445, 0.7301, 0.8737], ["N", 0.1913, 0.2523, 0.7546], ["O", 0.9239, 0.4935, 0.9612], ["O", 0.9912, 0.2928, 0.9179], ["N", 0.565, 0.0204, 0.8762], ["Be", 0.7305, 0.5871, 0.7642], ["O", 0.6628, 0.9368, 0.7405], ["O", 0.8948, 0.444, 0.8895], ["Be", 0.6979, 0.1446, 0.6784], ["Be", 0.1701, 0.8672, 0.7155], ["O", 0.1063, 0.3264, 0.9607], ["B", 0.0432, 0.1577, 0.7559], ["O", 0.1001, 0.7047, 0.7689], ["Be", 0.0267, 0.0067, 0.6962], ["O", 0.5701, 0.0508, 0.9609], ["O", 0.3938, 0.239, 0.6636], ["O", 0.0414, 0.3794, 0.7001], ["O", 0.227, 0.2382, 0.8319], ["N", 0.2689, 0.8914, 0.8004], ["Be", 0.4785, 0.3229, 0.9494], ["Be", 0.26, 0.8771, 0.932], ["Be", 0.3177, 0.0795, 0.8911], ["O", 0.2825, 0.2122, 0.8831], ["Be", 0.0248, 0.833, 0.6726], ["Be", 0.2687, 0.4063, 0.7667], ["O", 0.8591, 0.9861, 0.701], ["N", 0.3963, 0.2327, 0.7298], ["Be", 0.1637, 0.4549, 0.6779], ["Be", 0.2295, 0.9691, 0.8256], ["Be", 0.8173, 0.4574, 0.747], ["Be", 0.2918, 0.6893, 0.935], ["Be", 0.151, 0.4219, 0.9258], ["O", 0.3625, 0.6418, 0.9587], ["O", 0.748, 0.7334, 0.7042], ["Be", 0.3732, 0.0678, 0.7349], ["O", 0.8251, 0.7559, 0.7595], ["O", 0.5256, 0.7019, 0.8261], ["O", 0.8823, 0.5932, 0.7262], ["Be", 0.1368, 0.6693, 0.676], ["B", 0.7827, 0.4704, 0.9567], ["O", 0.2998, 0.9762, 0.8583], ["O", 0.5793, 0.6646, 0.9282], ["Be", 0.1897, 0.0615, 0.9441], ["O", 0.0955, 0.977, 0.8229], ["O", 0.765, 0.5415, 0.8344], ["Be", 0.048, 0.8447, 0.9041], ["O", 0.8257, 0.8001, 0.8425], ["O", 0.2892, 0.5307, 0.7484], ["Be", 0.7975, 0.0585, 0.726], ["N", 0.1809, 0.6686, 0.8689], ["N", 0.8306, 0.1495, 0.868], ["B", 0.5865, 0.123, 0.8982], ["O", 0.8275, 0.6453, 0.6604], ["O", 0.6272, 0.8995, 0.9224], ["Be", 0.4942, 0.5417, 0.7733], ["O", 0.4826, 0.4689, 0.9621], ["O", 0.6936, 0.3931, 0.662], ["O", 0.0324, 0.9989, 0.9588], ["Be", 0.5373, 0.3757, 0.6674], ["O", 0.3776, 0.7758, 0.7451], ["B", 0.6557, 0.8052, 0.9348], ["O", 0.1762, 0.1335, 0.7071], ["B", 0.9761, 0.2512, 0.9465], ["B", 0.4278, 0.9756, 0.6851], ["O", 0.2737, 0.6702, 0.8022], ["O", 0.0218, 0.8569, 0.7076], ["O", 0.0412, 0.8228, 0.8692], ["B", 0.8263, 0.5167, 0.6636], ["N", 0.6498, 0.3398, 0.9601], ["N", 0.4751, 0.1524, 0.9061], ["Be", 0.3526, 0.5913, 0.8148], ["Be", 0.4136, 0.5501, 0.9406], ["B", 0.5421, 0.2965, 0.8978], ["O", 0.9445, 0.4225, 0.7508], ["O", 0.7931, 0.5975, 0.8891], ["Be", 0.0553, 0.5833, 0.8943], ["B", 0.1891, 0.2054, 0.8615], ["N", 0.5631, 0.4749, 0.7546], ["N", 0.1635, 0.7065, 0.7119], ["O", 0.8233, 0.2055, 0.7898], ["Be", 0.3251, 0.1546, 0.693], ["O", 0.7345, 0.1732, 0.7134], ["Be", 0.8723, 0.8914, 0.7761], ["B", 0.2923, 0.643, 0.865], ["O", 0.0185, 0.6911, 0.916], ["Be", 0.6185, 0.4444, 0.8502], ["B", 0.327, 0.8097, 0.8102]]}, "definitions": "The barrier for holes is the channel's valence edge less the insulator's, and that for electrons is the insulator's conduction edge less the channel's. By our own rule, the glass's valence edge passes over one filled level for every 20 anions, which in oxides usually puts it 0.2 to 0.7 eV under the highest, and with nitrogen can put it further. Its conduction edge passes over up to as many empty levels that are spread over fewer than ten atoms.", "run_times": ["r²SCAN and HSE06 on the channel's crystal (4 atoms): 11 s on 16 vCPUs (Intel Xeon).", "melt, quench and vibrations of the glass with PET-MAD, 6 runs (151 atoms): 2,880 to 4,145 s each on 4 vCPUs (AMD EPYC).", "r²SCAN relaxation of the glass in the DFT code, 6 runs (151 atoms): 141 to 444 s each on 16 vCPUs (Intel Xeon).", "levels of the glass in the DFT code, once with HSE06 and twice with dielectric-dependent PBE0, 6 runs (151 atoms): 191 to 449 s each on 16 vCPUs (Intel Xeon).", "melt and quench of the insulator on the channel with PET-MAD, 10 runs (334 atoms): 776 to 3,225 s each on 16 vCPUs (AMD EPYC, Intel Xeon).", "r²SCAN relaxation of the stack in the DFT code, 10 runs (424 atoms): 281 to 1,135 s each on 16 vCPUs (Intel Xeon)."]}